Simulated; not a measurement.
{"formula": "SrPbCdO2Cl2", "space_group": "Cm", "property": "effective masses", "method": {"name": "r²SCAN without spin–orbit coupling or phonons, as the bare bands' conductivity masses, averaged over each edge's carriers at 300 K", "program": "The DFT code and BoltzTraP2 26.3.1", "known_error": "Without spin–orbit coupling, masses in compounds of Tl, Pb, Bi, Po or At can be far off, and in our tests on two lead chalcogenides were about four times the measured ones or more."}, "notes": ["A carrier's mass is the harmonic mean over directions.", "The distance to the next band is the least at one k-point, among the states within 0.1 eV of the edge.", "Spin–orbit coupling on its heavy atoms can change the masses markedly.", "Coordinates of k are in the reciprocal axes of the conventional cell.", "The remaining notes are on the crystal's structure and ground state.", "The gap in r²SCAN is typically 20 to 30% too narrow, by our tests.", "With spin–orbit coupling a gap in r²SCAN is usually too narrow, so it needn't be nearer the real one than the gap without."], "values": {"electron_mass_mₑ": 1.0, "electron_masses_by_direction_mₑ": {"along b": 0.59, "at 4° from a": 0.87, "at 4° from the normal to the ab plane": 5.9}, "electron_density_of_states_mass_mₑ": 2.1, "effective_density_of_conduction_states_at_300_K_per_cm3": 7.4e+19, "conduction_bottom_at": "zone-boundary point k = (1, 0, 0)", "distance_to_the_next_conduction_band_eV": 0.73, "hole_mass_mₑ": 2.0, "hole_masses_by_direction_mₑ": {"at 7° from the normal to the bc plane": 1.2, "along b": 2.4, "at 7° from c": 3.8}, "hole_density_of_states_mass_mₑ": 2.2, "effective_density_of_valence_states_at_300_K_per_cm3": 8.1e+19, "valence_top_at": "zone-boundary point k = (1, 0, 0)", "distance_to_the_next_valence_band_eV": 0.76}, "structure": {"cell": {"a": 12.241, "b": 3.887, "c": 7.506, "beta": 121.97}, "sites": [["Sr", "2a", 0, 0, 0], ["Pb", "2a", 0.3763, 0, 0.5123], ["Cd", "2a", 0.1827, 0, 0.7338], ["O", "2a", 0.3721, 0, 0.8106], ["O", "2a", 0.9943, 0, 0.6638], ["Cl", "2a", 0.6007, 0, 0.3822], ["Cl", "2a", 0.7311, 0, 0.0383]], "relaxed_in": "r²SCAN", "starting_structure": "a calculated one from the Open Quantum Materials Database"}, "ground_state": {"method": "r²SCAN", "program": "dft", "energy_above_hull_meV_per_atom": 15, "magnetic_order": "none"}, "run_times": {"this_property": ["r²SCAN single point with band energies, 2 runs (7 atoms, 60 k-points): 10 s (bands at 1 k-point) and 25 s (bands at 112 k-points) on 4 vCPUs (Intel Xeon).", "r²SCAN single point with band energies, 4 runs (7 atoms, 60 k-points): from 4 s (bands at 257 k-points) to 10 s (bands at 283 k-points) on 16 vCPUs (AMD EPYC), summing to 29 s.", "BoltzTraP2, band interpolation and Boltzmann transport (7 atoms, 2 bands, 624 irreducible k-points): 9 s on 4 vCPUs (AMD EPYC).", "Together these used 11 vCPU-minutes."]}}